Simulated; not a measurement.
{"formula": "GaAlGe", "space_group": "F-43m", "property": "orbital make-up of the electronic states", "method": {"name": "r²SCAN, with Löwdin's projections of the states", "program": "our DFT code", "known_error": "In our tests on 61 crystals, our DFT code and VASP agreed within 0.05 eV on a centre and 1 point on a share nine times in ten, but another choice of orbitals often changes a share by 10 to 60% of itself, and typically moves a centre by 0.1 eV, or by 0.3 for an early metal's d and 0.7 for a metal's p."}, "notes": ["Our DFT code projects the states on free atoms' orbitals, made orthogonal by Löwdin's method, and our own script averages over energy, so counts and shares are approximate.", "A shell's centre is the mean energy of the middle 80% of its filled states, over all its element's atoms, and its marks are the means around their 10% and 90% points. Its count includes its share of the bonds, so a formally empty shell has one too.", "Energies are from the Fermi level, and states are counted down to −17 eV. A shell may have gaps between its marks, so its centre is a mean and needn't be a level. Weight in a distant band can pull a mark far out, and the centre too.", "Densities of states are of both spins, and are converged to about 5%, except beside narrow peaks and in dips. Those at the Fermi level are averaged over about 0.1 eV, so beside a steep edge they take in its tail.", "The rest of the states lies in shells that aren't named, such as most elements' outer s, or in no orbital, as between the atoms."], "caution": "Some of these results are doubtful; see the notes after them.", "values": {"filled_shells": {"Ga 4s": {"electrons_per_atom": 1.3, "centre_eV": -5.43, "lower_mark_eV": -9.6, "upper_mark_eV": -0.9}, "Ga 4p": {"electrons_per_atom": 1.7, "centre_eV": -4.18, "lower_mark_eV": -10.0, "upper_mark_eV": -1.0}, "Al 3p": {"electrons_per_atom": 2.0, "centre_eV": -5.06, "lower_mark_eV": -10.1, "upper_mark_eV": -1.4}, "Ge 4s": {"electrons_per_atom": 1.4, "centre_eV": -7.98, "lower_mark_eV": -11.0, "upper_mark_eV": -2.1}, "Ge 4p": {"electrons_per_atom": 2.6, "centre_eV": -3.43, "lower_mark_eV": -7.5, "upper_mark_eV": -0.8}}, "states_at_the_fermi_level_per_eV_per_atom": 0.17, "mean_states_per_eV_per_atom_in_ranges_from_the_fermi_level": {"−1.5 to 0 eV": 0.34, "−0.3 to 0 eV": 0.1, "0 to 0.3 eV": 0.24, "0 to 1.5 eV": 0.41}, "shares_at_the_fermi_level_percent": {"Ga 4p": 40, "Ge 4p": 25, "Al 3p": 12, "Ga 4s": 8, "Ge 4s": 8, "the rest": 5}, "states_at_the_fermi_level_per_eV_per_atom_of_its_element": {"Ga 4s": 0.042, "Ga 4p": 0.2, "Al 3p": 0.062, "Ge 4s": 0.04, "Ge 4p": 0.13}}, "structure": {"cell": {"a": 6.197}, "sites": [["Ga", "4a", 0, 0, 0], ["Al", "4c", 0.25, 0.25, 0.25], ["Ge", "4b", 0.5, 0.5, 0.5]], "relaxed_in": "r²SCAN", "starting_structure": "a calculated one from the Alexandria database"}, "ground_state": {"method": "r²SCAN", "program": "our DFT code", "energy_above_hull_meV_per_atom": 152, "magnetic_order": "none"}, "notes_on_the_results": {"notes": ["Averaged over about 0.1 eV, the curve that gives the ranges' means has 0.083 at its own Fermi level, so the figures at the Fermi level depend much on how the states are smeared and sampled.", "Within 1.5 eV of the Fermi level the density of states, per eV and atom and averaged over about 0.1 eV, is highest (0.52) at +0.45 eV. Within 1.5 eV of the Fermi level it is lowest (0.059) at −0.05 eV."]}, "run_times": {"this_property": ["Our DFT code, r²SCAN single point with density of states (3 atoms, 8×8×8 k-mesh, 18×18×18 k-mesh for the density of states): 15 s on 4 vCPUs (Intel Xeon)."]}}